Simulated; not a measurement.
{"formula": "TeSe5", "space_group": "C2", "property": "band gap under pressure", "method": {"name": "r²SCAN+rVV10, from cells of slightly less and more volume with the shape and atoms relaxed, at 0 K", "program": "dft", "known_error": "In our tests of r²SCAN on nine mostly stiff crystals without moments, the gap's dE/d ln V was on average 1.0 eV from the measured one and its dE/dP 7 meV per GPa, though a soft crystal's error per GPa can be many times that."}, "notes": ["Its molecules, chains or layers are only weakly bound to one another, so the modulus, and any slope per GPa, is rough.", "The slopes leave out spin–orbit coupling, which can change them.", "The remaining notes are on the crystal's structure and ground state.", "Without spin–orbit coupling, a narrow gap in r²SCAN+rVV10 of a compound of Sb, Te, Hg or Tl can be too wide as well as too narrow."], "structure": {"cell": {"a": 7.541, "b": 4.278, "c": 10.382, "beta": 90.66}, "sites": [["Te", "2a", 0, 0, 0], ["Se", "2b", 0, 0.9516, 0.5], ["Se", "4c", 0.1146, 0.6126, 0.3391], ["Se", "4c", 0.1149, 0.6164, 0.824]], "relaxed_in": "r²SCAN+rVV10", "starting_structure": "a calculated one, made by putting other elements into a structure from the Materials Project or the Crystallography Open Database and relaxing it with the learned potential PET-OMat"}, "values": {"gap_slope_with_pressure_meV_per_GPa": -198, "gap_slope_with_log_volume_eV": 3.18, "least_direct_gap_slope_with_log_volume_eV": 3.83, "hydrostatic_bulk_modulus_GPa": 16.1}, "ground_state": {"method": "r²SCAN+rVV10", "program": "dft", "energy_above_hull_meV_per_atom": 1, "band_gap_eV": 0.91, "band_gap_with_spin_orbit_eV": 0.88, "magnetic_order": "none"}, "notes_on_the_results": {"notes": ["With 2% less and more volume (steps of 0.02 in ln V), and the shape and atoms relaxed, the pressure changes by +0.35 and −0.30 GPa, which is a bulk modulus of 16.1 GPa. Each 1% of volume changes a by 0.60%, b by 0.50% and c by −0.10%, and the angles too.", "The r²SCAN+rVV10 gap changes by −63 meV when squeezed and by +64 meV when stretched, so dE/d ln V is 3.18 eV and dE/dP is −197.6 meV per GPa.", "The least direct gap changes by −77 meV when squeezed and by +77 meV when stretched, so its dE/d ln V is 3.83 eV and its dE/dP is −238.0 meV per GPa.", "The remaining notes are on the crystal's structure and ground state.", "The crystal's relaxation began in space group P1 with 6 atoms in the primitive cell, and ended within 0.03 Å of the higher symmetry of space group C2."]}, "run_times": {"this_property": ["r²SCAN+rVV10 relaxation in a fixed cell, 9 runs (6 atoms, 252 k-points): from 22 s (1 step) to 1.7 min (5 steps) on 16 vCPUs, summing to 9.3 min.", "r²SCAN+rVV10 single point with band energies (6 atoms, 168 k-points, bands at 106 k-points): 13 s on 16 vCPUs (AMD EPYC).", "r²SCAN+rVV10 single point with band energies, 2 runs (6 atoms, 60 k-points, bands at 106 k-points): 29 s each on 4 vCPUs (AMD EPYC).", "Together these used 2.6 vCPU-hours."]}}